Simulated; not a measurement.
{"material": "amorphous SnO₂ on 4H-SiC", "family": "amorphous insulators on GaN and silicon carbide", "design": {"channel": "4H-SiC", "host": "Sn", "guest": null, "share": 0.4, "nitrogen": 0}, "what": "one periodic stack of amorphous SnO₂ and 4H-SiC(0001), with two interfaces", "formula": "Sn34C120H24O80Si120", "method": "Quenched from the melt with the learned potential PET-MAD, and partly relaxed in r²SCAN with the channel's inner planes held. The barriers use this stack's line-up, HSE06 edges for the channel, and dielectric-dependent PBE0 edges for the vibrating glass. The channel is two mirrored halves, whose backs are capped with hydrogen and face each other across a gap.", "check_against_measurements": {"summary": "Barriers for holes were compared with 18 photoemission values from three groups, mostly of simple oxides on GaN. A change of insulator within one group's values was 0.63 eV off, against 1.03 eV for predicting no change, but among the metal oxides alone it was hardly better than predicting no change. Barriers for electrons failed the same check (1.6 eV off, no better than no change), and oxynitrides, the interface's own dipole and the other properties are unchecked.", "properties": {"barrier for holes": {"bar": "missed, with an error in a change of 0.63 eV, where 0.5 was allowed and predicting no change gives 1.03", "least_change_taken_as_resolved": "0.65 eV"}}, "failed": {"barrier for electrons": "an error in a change of 1.63 eV, against a bar of 0.50 and 1.60 for predicting no change"}}, "known_limit": "Against 12 measured cases on GaN and SiC, ten of this method's conduction edges were within about 0.8 eV, as often high as low. MgO's was about 3 eV too low, and that of an oxide of Al and Ti 1.5 eV too high. So a change in the barrier for electrons between insulators was no better than predicting none.", "caveats": ["By our own rule, a cell is partly crystallised if its cations' strongest Bragg peak is over half a perfect crystal's. Glassy ones have 0.15 to 0.4 of it, and some lie between.", "The hybrid's gaps of these glasses can miss those of real films by about 2 eV either way. Silica's is 9.9 eV against a measured 8.9 (Afanas'ev and Stesmans, 2000), and MgO's barriers on GaN are 2.3 eV for holes and 0.1 for electrons, against a measured 1.2 and 2.8 (Supardan and colleagues, 2019)."], "quench_ps": 13.8, "partly_crystallised": false, "strongest_bragg_peak_of_the_cations": 0.468, "barriers_ev": {"electrons": -1.958, "holes": 1.709}, "r2scan_gap_at_one_k_point_ev": 0.59, "largest_force_left_ev_angstrom": 0.043, "structure_from_learned_potential": {"lattice_angstrom": [[9.228, 5.328, 0.0], [-9.228, 5.328, 0.0], [0.0, 0.0, 45.75]], "sites_fractional": [["Si", 0.9992, 0.4994, 0.5988], ["Si", 0.1647, 0.8296, 0.5997], ["Si", 0.9973, 1.0, 0.599], ["Si", 0.1663, 0.3342, 0.599], ["Si", 0.3313, 0.6663, 0.5998], ["Si", 0.3288, 0.1669, 0.5978], ["Si", 0.5005, 0.5037, 0.6001], ["Si", 0.6656, 0.8403, 0.6019], ["Si", 0.4977, 0.0034, 0.6008], ["Si", 0.6618, 0.3341, 0.5999], ["Si", 0.8343, 0.6683, 0.5993], ["Si", 0.8297, 0.1661, 0.5998], ["C", 0.1658, 0.6656, 0.5846], ["C", 0.3312, 0.0002, 0.5859], ["C", 0.1637, 0.167, 0.585], ["C", 0.3331, 0.5006, 0.5856], ["C", 0.4978, 0.8361, 0.5866], ["C", 0.4969, 0.3346, 0.5853], ["C", 0.6672, 0.6714, 0.5867], ["C", 0.8317, 0.0008, 0.5854], ["C", 0.6637, 0.1685, 0.5858], ["C", 0.8302, 0.4991, 0.5856], ["C", 0.9995, 0.8339, 0.5855], ["C", 0.9986, 0.332, 0.5856], ["Si", 0.1667, 0.6666, 0.5441], ["Si", 0.3332, 0.9996, 0.5444], ["Si", 0.166, 0.1668, 0.5439], ["Si", 0.3333, 0.5002, 0.5444], ["Si", 0.4998, 0.8342, 0.545], ["Si", 0.4996, 0.3337, 0.5442], ["Si", 0.6669, 0.6681, 0.5449], ["Si", 0.8326, 0.9997, 0.5445], ["Si", 0.666, 0.1669, 0.5446], ["Si", 0.8325, 0.4995, 0.5444], ["Si", 0.9997, 0.8331, 0.5443], ["Si", 0.9997, 0.3329, 0.5444], ["C", 0.1667, 0.5, 0.5303], ["C", 0.3333, 0.8333, 0.5303], ["C", 0.1667, 1.0, 0.5303], ["C", 0.3333, 0.3333, 0.5303], ["C", 0.5, 0.6667, 0.5303], ["C", 0.5, 0.1667, 0.5303], ["C", 0.6667, 0.5, 0.5303], ["C", 0.8333, 0.8333, 0.5303], ["C", 0.6667, 1.0, 0.5303], ["C", 0.8333, 0.3333, 0.5303], ["C", 0.0, 0.6667, 0.5303], ["C", 0.0, 0.1667, 0.5303], ["Si", 0.1667, 0.5, 0.4889], ["Si", 0.3333, 0.8333, 0.4889], ["Si", 0.1667, 1.0, 0.4889], ["Si", 0.3333, 0.3333, 0.4889], ["Si", 0.5, 0.6667, 0.4889], ["Si", 0.5, 0.1667, 0.4889], ["Si", 0.6667, 0.5, 0.4889], ["Si", 0.8333, 0.8333, 0.4889], ["Si", 0.6667, 1.0, 0.4889], ["Si", 0.8333, 0.3333, 0.4889], ["Si", 0.0, 0.6667, 0.4889], ["Si", 0.0, 0.1667, 0.4889], ["C", 0.1667, 0.6667, 0.4751], ["C", 0.3333, 0.0, 0.4751], ["C", 0.1667, 0.1667, 0.4751], ["C", 0.3333, 0.5, 0.4751], ["C", 0.5, 0.8333, 0.4751], ["C", 0.5, 0.3333, 0.4751], ["C", 0.6667, 0.6667, 0.4751], ["C", 0.8333, 0.0, 0.4751], ["C", 0.6667, 0.1667, 0.4751], ["C", 0.8333, 0.5, 0.4751], ["C", 0.0, 0.8333, 0.4751], ["C", 0.0, 0.3333, 0.4751], ["Si", 0.1667, 0.6667, 0.4339], ["Si", 0.3333, 0.0, 0.4339], ["Si", 0.1667, 0.1667, 0.4339], ["Si", 0.3333, 0.5, 0.4339], ["Si", 0.5, 0.8333, 0.4339], ["Si", 0.5, 0.3333, 0.4339], ["Si", 0.6667, 0.6667, 0.4339], ["Si", 0.8333, 0.0, 0.4339], ["Si", 0.6667, 0.1667, 0.4339], ["Si", 0.8333, 0.5, 0.4339], ["Si", 0.0, 0.8333, 0.4339], ["Si", 0.0, 0.3333, 0.4339], ["C", 1.0, 0.5, 0.4203], ["C", 0.1667, 0.8333, 0.4203], ["C", 0.0, 0.0, 0.4203], ["C", 0.1667, 0.3333, 0.4203], ["C", 0.3333, 0.6667, 0.4203], ["C", 0.3333, 0.1667, 0.4203], ["C", 0.5, 0.5, 0.4203], ["C", 0.6667, 0.8333, 0.4203], ["C", 0.5, 1.0, 0.4203], ["C", 0.6667, 0.3333, 0.4203], ["C", 0.8333, 0.6667, 0.4203], ["C", 0.8333, 0.1667, 0.4203], ["Si", 1.0, 0.5, 0.3789], ["Si", 0.1667, 0.8333, 0.3789], ["Si", 0.0, 0.0, 0.3789], ["Si", 0.1667, 0.3333, 0.3789], ["Si", 0.3333, 0.6667, 0.3789], ["Si", 0.3333, 0.1667, 0.3789], ["Si", 0.5, 0.5, 0.3789], ["Si", 0.6667, 0.8333, 0.3789], ["Si", 0.5, 1.0, 0.3789], ["Si", 0.6667, 0.3333, 0.3789], ["Si", 0.8333, 0.6667, 0.3789], ["Si", 0.8333, 0.1667, 0.3789], ["C", 0.1667, 0.6667, 0.3651], ["C", 0.3333, 0.0, 0.3651], ["C", 0.1667, 0.1667, 0.3651], ["C", 0.3333, 0.5, 0.3651], ["C", 0.5, 0.8333, 0.3651], ["C", 0.5, 0.3333, 0.3651], ["C", 0.6667, 0.6667, 0.3651], ["C", 0.8333, 0.0, 0.3651], ["C", 0.6667, 0.1667, 0.3651], ["C", 0.8333, 0.5, 0.3651], ["C", 0.0, 0.8333, 0.3651], ["C", 0.0, 0.3333, 0.3651], ["H", 0.1667, 0.6667, 0.3417], ["H", 0.3333, 0.0, 0.3417], ["H", 0.1667, 0.1667, 0.3417], ["H", 0.3333, 0.5, 0.3417], ["H", 0.5, 0.8333, 0.3417], ["H", 0.5, 0.3333, 0.3417], ["H", 0.6667, 0.6667, 0.3417], ["H", 0.8333, 0.0, 0.3417], ["H", 0.6667, 0.1667, 0.3417], ["H", 0.8333, 0.5, 0.3417], ["H", 0.0, 0.8333, 0.3417], ["H", 0.0, 0.3333, 0.3417], ["Si", 0.0022, 0.5027, 0.9997], ["Si", 0.1657, 0.8369, 0.9995], ["Si", 0.0016, 0.004, 0.0011], ["Si", 0.1676, 0.3392, 0.9999], ["Si", 0.336, 0.6742, 0.9997], ["Si", 0.3358, 0.1738, 0.9997], ["Si", 0.5022, 0.5043, 0.9997], ["Si", 0.6677, 0.8383, 0.0002], ["Si", 0.5016, 0.0033, 0.9992], ["Si", 0.6661, 0.3376, 0.0], ["Si", 0.8366, 0.6734, 0.9995], ["Si", 0.8336, 0.1709, 0.0005], ["C", 0.1674, 0.6705, 0.0136], ["C", 0.3352, 0.0049, 0.0126], ["C", 0.1683, 0.1714, 0.0135], ["C", 0.3345, 0.5046, 0.0132], ["C", 0.5022, 0.8389, 0.0141], ["C", 0.5013, 0.3373, 0.0141], ["C", 0.6681, 0.6714, 0.0134], ["C", 0.835, 0.0044, 0.0138], ["C", 0.667, 0.1707, 0.0134], ["C", 0.834, 0.5034, 0.013], ["C", 0.0014, 0.8384, 0.0144], ["C", 0.0005, 0.3355, 0.014], ["Si", 0.1667, 0.6673, 0.0547], ["Si", 0.3338, 0.0008, 0.0544], ["Si", 0.1671, 0.1675, 0.055], ["Si", 0.3335, 0.5009, 0.0546], ["Si", 0.5001, 0.8342, 0.055], ["Si", 0.5003, 0.3339, 0.0551], ["Si", 0.6668, 0.6674, 0.0547], ["Si", 0.8336, 0.0005, 0.0551], ["Si", 0.6665, 0.1673, 0.0549], ["Si", 0.8334, 0.5006, 0.0545], ["Si", 0.0002, 0.834, 0.0552], ["Si", 0.0002, 0.3338, 0.0551], ["C", 0.1667, 0.5, 0.0687], ["C", 0.3333, 0.8333, 0.0687], ["C", 0.1667, 1.0, 0.0687], ["C", 0.3333, 0.3333, 0.0687], ["C", 0.5, 0.6667, 0.0687], ["C", 0.5, 0.1667, 0.0687], ["C", 0.6667, 0.5, 0.0687], ["C", 0.8333, 0.8333, 0.0687], ["C", 0.6667, 1.0, 0.0687], ["C", 0.8333, 0.3333, 0.0687], ["C", 0.0, 0.6667, 0.0687], ["C", 0.0, 0.1667, 0.0687], ["Si", 0.1667, 0.5, 0.1101], ["Si", 0.3333, 0.8333, 0.1101], ["Si", 0.1667, 1.0, 0.1101], ["Si", 0.3333, 0.3333, 0.1101], ["Si", 0.5, 0.6667, 0.1101], ["Si", 0.5, 0.1667, 0.1101], ["Si", 0.6667, 0.5, 0.1101], ["Si", 0.8333, 0.8333, 0.1101], ["Si", 0.6667, 1.0, 0.1101], ["Si", 0.8333, 0.3333, 0.1101], ["Si", 0.0, 0.6667, 0.1101], ["Si", 0.0, 0.1667, 0.1101], ["C", 0.1667, 0.6667, 0.1239], ["C", 0.3333, 0.0, 0.1239], ["C", 0.1667, 0.1667, 0.1239], ["C", 0.3333, 0.5, 0.1239], ["C", 0.5, 0.8333, 0.1239], ["C", 0.5, 0.3333, 0.1239], ["C", 0.6667, 0.6667, 0.1239], ["C", 0.8333, 0.0, 0.1239], ["C", 0.6667, 0.1667, 0.1239], ["C", 0.8333, 0.5, 0.1239], ["C", 0.0, 0.8333, 0.1239], ["C", 0.0, 0.3333, 0.1239], ["Si", 0.1667, 0.6667, 0.1651], ["Si", 0.3333, 0.0, 0.1651], ["Si", 0.1667, 0.1667, 0.1651], ["Si", 0.3333, 0.5, 0.1651], ["Si", 0.5, 0.8333, 0.1651], ["Si", 0.5, 0.3333, 0.1651], ["Si", 0.6667, 0.6667, 0.1651], ["Si", 0.8333, 0.0, 0.1651], ["Si", 0.6667, 0.1667, 0.1651], ["Si", 0.8333, 0.5, 0.1651], ["Si", 0.0, 0.8333, 0.1651], ["Si", 0.0, 0.3333, 0.1651], ["C", 1.0, 0.5, 0.1787], ["C", 0.1667, 0.8333, 0.1787], ["C", 0.0, 0.0, 0.1787], ["C", 0.1667, 0.3333, 0.1787], ["C", 0.3333, 0.6667, 0.1787], ["C", 0.3333, 0.1667, 0.1787], ["C", 0.5, 0.5, 0.1787], ["C", 0.6667, 0.8333, 0.1787], ["C", 0.5, 1.0, 0.1787], ["C", 0.6667, 0.3333, 0.1787], ["C", 0.8333, 0.6667, 0.1787], ["C", 0.8333, 0.1667, 0.1787], ["Si", 1.0, 0.5, 0.2201], ["Si", 0.1667, 0.8333, 0.2201], ["Si", 0.0, 0.0, 0.2201], ["Si", 0.1667, 0.3333, 0.2201], ["Si", 0.3333, 0.6667, 0.2201], ["Si", 0.3333, 0.1667, 0.2201], ["Si", 0.5, 0.5, 0.2201], ["Si", 0.6667, 0.8333, 0.2201], ["Si", 0.5, 1.0, 0.2201], ["Si", 0.6667, 0.3333, 0.2201], ["Si", 0.8333, 0.6667, 0.2201], ["Si", 0.8333, 0.1667, 0.2201], ["C", 0.1667, 0.6667, 0.2339], ["C", 0.3333, 0.0, 0.2339], ["C", 0.1667, 0.1667, 0.2339], ["C", 0.3333, 0.5, 0.2339], ["C", 0.5, 0.8333, 0.2339], ["C", 0.5, 0.3333, 0.2339], ["C", 0.6667, 0.6667, 0.2339], ["C", 0.8333, 0.0, 0.2339], ["C", 0.6667, 0.1667, 0.2339], ["C", 0.8333, 0.5, 0.2339], ["C", 0.0, 0.8333, 0.2339], ["C", 0.0, 0.3333, 0.2339], ["H", 0.1667, 0.6667, 0.2573], ["H", 0.3333, 0.0, 0.2573], ["H", 0.1667, 0.1667, 0.2573], ["H", 0.3333, 0.5, 0.2573], ["H", 0.5, 0.8333, 0.2573], ["H", 0.5, 0.3333, 0.2573], ["H", 0.6667, 0.6667, 0.2573], ["H", 0.8333, 0.0, 0.2573], ["H", 0.6667, 0.1667, 0.2573], ["H", 0.8333, 0.5, 0.2573], ["H", 0.0, 0.8333, 0.2573], ["H", 0.0, 0.3333, 0.2573], ["O", 0.9541, 0.0967, 0.757], ["O", 0.6807, 0.8391, 0.8593], ["Sn", 0.4904, 0.4275, 0.7811], ["O", 0.6493, 0.3249, 0.9634], ["O", 0.9097, 0.4567, 0.8038], ["Sn", 0.8512, 0.5157, 0.8878], ["O", 0.16, 0.3347, 0.9636], ["Sn", 0.7726, 0.3287, 0.7053], ["O", 0.7624, 0.9091, 0.8043], ["O", 0.163, 0.0043, 0.9172], ["O", 0.6403, 0.3877, 0.797], ["O", 0.0594, 0.8155, 0.6871], ["O", 0.0335, 0.5503, 0.8616], ["O", 0.6406, 0.3375, 0.636], ["Sn", 0.6817, 0.0228, 0.6641], ["O", 0.16, 0.8441, 0.9645], ["O", 0.5025, 0.0229, 0.6371], ["O", 0.3436, 0.2325, 0.7572], ["O", 0.6657, 0.8587, 0.637], ["O", 0.3149, 0.3687, 0.808], ["Sn", 0.2326, 0.6846, 0.8774], ["O", 0.8448, 0.347, 0.9146], ["Sn", 0.5162, 0.3768, 0.9342], ["O", 0.3135, 0.1657, 0.8589], ["O", 0.6866, 0.5215, 0.9115], ["O", 0.1643, 0.8187, 0.6346], ["Sn", 0.8561, 0.0286, 0.8398], ["O", 0.5277, 0.6884, 0.9142], ["Sn", 0.9531, 0.3581, 0.8401], ["Sn", 0.6689, 0.1807, 0.9356], ["O", 0.8514, 0.8452, 0.9147], ["Sn", 0.8311, 0.9974, 0.9361], ["O", 0.0026, 0.1874, 0.9199], ["O", 0.465, 0.8486, 0.8116], ["O", 0.8428, 0.6624, 0.6353], ["Sn", 0.8982, 0.8951, 0.7763], ["O", 0.679, 0.1193, 0.7836], ["O", 0.0045, 0.4974, 0.6339], ["O", 0.8162, 0.1678, 0.8587], ["O", 0.5204, 0.5162, 0.8609], ["O", 0.338, 0.1968, 0.9638], ["Sn", 0.7846, 0.5581, 0.8228], ["Sn", 0.1769, 0.1823, 0.9364], ["O", 0.9363, 0.7631, 0.8069], ["O", 0.5124, 0.0063, 0.9629], ["O", 0.9787, 0.2294, 0.8104], ["Sn", 0.035, 0.6547, 0.6622], ["O", 0.507, 0.5093, 0.6356], ["Sn", 0.3275, 0.0378, 0.8896], ["Sn", 0.9194, 0.8362, 0.709], ["O", 0.5079, 0.5028, 0.9646], ["O", 0.6241, 0.9055, 0.6998], ["Sn", 0.1302, 0.2477, 0.7828], ["O", 0.9997, 0.0023, 0.6346], ["Sn", 0.7704, 0.3213, 0.7729], ["Sn", 0.6721, 0.5357, 0.6617], ["O", 0.2077, 0.8643, 0.8629], ["Sn", 0.2458, 0.5087, 0.6654], ["O", 0.1225, 0.338, 0.8618], ["Sn", 0.1351, 0.138, 0.6629], ["Sn", 0.6688, 0.6841, 0.8874], ["Sn", 0.3147, 0.3644, 0.8591], ["O", 0.2112, 0.5539, 0.9114], ["Sn", 0.4778, 0.8175, 0.9343], ["O", 0.6746, 0.357, 0.7394], ["O", 0.5087, 0.1922, 0.9136], ["O", 0.8257, 0.1675, 0.964], ["O", 0.3356, 0.326, 0.9108], ["O", 0.3553, 0.6335, 0.8534], ["O", 0.0092, 0.9937, 0.8544], ["O", 0.272, 0.9475, 0.8028], ["O", 0.7752, 0.7891, 0.7419], ["O", 0.6134, 0.6107, 0.8061], ["Sn", 0.0464, 0.402, 0.9314], ["O", 0.8461, 0.6863, 0.9646], ["O", 0.1753, 0.3308, 0.6354], ["O", 0.8566, 0.2061, 0.6898], ["O", 0.9825, 0.0407, 0.6962], ["O", 0.5052, 0.7604, 0.7554], ["O", 0.0173, 0.6666, 0.9106], ["O", 0.1705, 0.3114, 0.6893], ["O", 0.1868, 0.3462, 0.7434], ["O", 0.7642, 0.3964, 0.8522], ["O", 0.3324, 0.6597, 0.6351], ["O", 0.2897, 0.1466, 0.691], ["O", 0.8218, 0.6646, 0.8631], ["O", 0.7192, 0.6981, 0.6902], ["Sn", 0.2519, 0.0128, 0.7636], ["Sn", 0.1225, 0.9332, 0.8302], ["O", 0.5065, 0.5104, 0.7417], ["O", 0.6009, 0.148, 0.6868], ["O", 0.1336, 0.5755, 0.687], ["O", 0.6654, 0.0068, 0.9173], ["O", 0.3153, 0.1634, 0.6343], ["Sn", 0.5139, 0.9326, 0.7723], ["Sn", 0.3608, 0.3509, 0.7149], ["Sn", 0.5346, 0.7262, 0.8273], ["O", 0.8213, 0.1639, 0.6349], ["O", 0.5306, 0.3707, 0.6871], ["O", 0.1018, 0.052, 0.7951], ["O", 0.0023, 0.4923, 0.9647], ["O", 0.395, 0.9757, 0.7457], ["O", 0.3625, 0.8656, 0.9047], ["Sn", 0.9926, 0.2166, 0.7206], ["O", 0.0508, 0.8927, 0.7473], ["O", 0.344, 0.6884, 0.9647], ["O", 0.8337, 0.5096, 0.6823], ["Sn", 0.003, 0.8056, 0.9357], ["Sn", 0.4665, 0.1799, 0.6632], ["Sn", 0.5731, 0.7179, 0.7186], ["O", 0.4077, 0.5518, 0.6944], ["O", 0.0023, 0.0111, 0.964], ["O", 0.9117, 0.3396, 0.7394], ["O", 0.6703, 0.8564, 0.9645]]}, "structure_after_r2scan": {"lattice_angstrom": [[9.228, 5.328, 0.0], [-9.228, 5.328, 0.0], [0.0, 0.0, 45.75]], "sites_fractional": [["Si", 0.001, 0.4974, 0.5979], ["Si", 0.1664, 0.8284, 0.5993], ["Si", 0.999, 0.9984, 0.5986], ["Si", 0.1681, 0.3324, 0.5983], ["Si", 0.333, 0.6648, 0.5994], ["Si", 0.3311, 0.1653, 0.5973], ["Si", 0.5026, 0.5022, 0.5998], ["Si", 0.6676, 0.8381, 0.6011], ["Si", 0.4992, 0.0014, 0.6001], ["Si", 0.6643, 0.3325, 0.5988], ["Si", 0.8372, 0.6669, 0.5987], ["Si", 0.8323, 0.1653, 0.5992], ["C", 0.1675, 0.6646, 0.5846], ["C", 0.3327, 0.9988, 0.5858], ["C", 0.1656, 0.1654, 0.5849], ["C", 0.335, 0.4995, 0.5855], ["C", 0.4993, 0.8344, 0.5865], ["C", 0.4985, 0.3332, 0.5852], ["C", 0.6692, 0.6697, 0.5866], ["C", 0.8334, 0.9997, 0.5853], ["C", 0.6655, 0.1667, 0.5856], ["C", 0.8324, 0.4979, 0.5852], ["C", 0.0014, 0.833, 0.5854], ["C", 0.0005, 0.3306, 0.5852], ["Si", 0.1671, 0.6664, 0.5439], ["Si", 0.3334, 0.9993, 0.5442], ["Si", 0.1662, 0.1665, 0.5437], ["Si", 0.3337, 0.5, 0.5442], ["Si", 0.4999, 0.8338, 0.5447], ["Si", 0.4997, 0.3335, 0.544], ["Si", 0.6672, 0.6678, 0.5447], ["Si", 0.833, 0.9995, 0.5443], ["Si", 0.6663, 0.1666, 0.5443], ["Si", 0.8328, 0.4993, 0.544], ["Si", 0.9999, 0.833, 0.5441], ["Si", 0.0, 0.3326, 0.544], ["C", 0.1667, 0.5, 0.5303], ["C", 0.3333, 0.8333, 0.5303], ["C", 0.1667, 1.0, 0.5303], ["C", 0.3333, 0.3333, 0.5303], ["C", 0.5, 0.6667, 0.5303], ["C", 0.5, 0.1667, 0.5303], ["C", 0.6667, 0.5, 0.5303], ["C", 0.8333, 0.8333, 0.5303], ["C", 0.6667, 1.0, 0.5303], ["C", 0.8333, 0.3333, 0.5303], ["C", 0.0, 0.6667, 0.5303], ["C", 0.0, 0.1667, 0.5303], ["Si", 0.1667, 0.5, 0.4889], ["Si", 0.3333, 0.8333, 0.4889], ["Si", 0.1667, 1.0, 0.4889], ["Si", 0.3333, 0.3333, 0.4889], ["Si", 0.5, 0.6667, 0.4889], ["Si", 0.5, 0.1667, 0.4889], ["Si", 0.6667, 0.5, 0.4889], ["Si", 0.8333, 0.8333, 0.4889], ["Si", 0.6667, 1.0, 0.4889], ["Si", 0.8333, 0.3333, 0.4889], ["Si", 0.0, 0.6667, 0.4889], ["Si", 0.0, 0.1667, 0.4889], ["C", 0.1667, 0.6667, 0.4751], ["C", 0.3333, 0.0, 0.4751], ["C", 0.1667, 0.1667, 0.4751], ["C", 0.3333, 0.5, 0.4751], ["C", 0.5, 0.8333, 0.4751], ["C", 0.5, 0.3333, 0.4751], ["C", 0.6667, 0.6667, 0.4751], ["C", 0.8333, 0.0, 0.4751], ["C", 0.6667, 0.1667, 0.4751], ["C", 0.8333, 0.5, 0.4751], ["C", 0.0, 0.8333, 0.4751], ["C", 0.0, 0.3333, 0.4751], ["Si", 0.1667, 0.6667, 0.4339], ["Si", 0.3333, 0.0, 0.4339], ["Si", 0.1667, 0.1667, 0.4339], ["Si", 0.3333, 0.5, 0.4339], ["Si", 0.5, 0.8333, 0.4339], ["Si", 0.5, 0.3333, 0.4339], ["Si", 0.6667, 0.6667, 0.4339], ["Si", 0.8333, 0.0, 0.4339], ["Si", 0.6667, 0.1667, 0.4339], ["Si", 0.8333, 0.5, 0.4339], ["Si", 0.0, 0.8333, 0.4339], ["Si", 0.0, 0.3333, 0.4339], ["C", 1.0, 0.5, 0.4203], ["C", 0.1667, 0.8333, 0.4203], ["C", 0.0, 0.0, 0.4203], ["C", 0.1667, 0.3333, 0.4203], ["C", 0.3333, 0.6667, 0.4203], ["C", 0.3333, 0.1667, 0.4203], ["C", 0.5, 0.5, 0.4203], ["C", 0.6667, 0.8333, 0.4203], ["C", 0.5, 1.0, 0.4203], ["C", 0.6667, 0.3333, 0.4203], ["C", 0.8333, 0.6667, 0.4203], ["C", 0.8333, 0.1667, 0.4203], ["Si", 1.0, 0.5, 0.3789], ["Si", 0.1667, 0.8333, 0.3789], ["Si", 0.0, 0.0, 0.3789], ["Si", 0.1667, 0.3333, 0.3789], ["Si", 0.3333, 0.6667, 0.3789], ["Si", 0.3333, 0.1667, 0.3789], ["Si", 0.5, 0.5, 0.3789], ["Si", 0.6667, 0.8333, 0.3789], ["Si", 0.5, 1.0, 0.3789], ["Si", 0.6667, 0.3333, 0.3789], ["Si", 0.8333, 0.6667, 0.3789], ["Si", 0.8333, 0.1667, 0.3789], ["C", 0.1667, 0.6667, 0.3651], ["C", 0.3333, 0.0, 0.3651], ["C", 0.1667, 0.1667, 0.3651], ["C", 0.3333, 0.5, 0.3651], ["C", 0.5, 0.8333, 0.3651], ["C", 0.5, 0.3333, 0.3651], ["C", 0.6667, 0.6667, 0.3651], ["C", 0.8333, 0.0, 0.3651], ["C", 0.6667, 0.1667, 0.3651], ["C", 0.8333, 0.5, 0.3651], ["C", 0.0, 0.8333, 0.3651], ["C", 0.0, 0.3333, 0.3651], ["H", 0.1667, 0.6667, 0.3417], ["H", 0.3333, 0.0, 0.3417], ["H", 0.1667, 0.1667, 0.3417], ["H", 0.3333, 0.5, 0.3417], ["H", 0.5, 0.8333, 0.3417], ["H", 0.5, 0.3333, 0.3417], ["H", 0.6667, 0.6667, 0.3417], ["H", 0.8333, 0.0, 0.3417], ["H", 0.6667, 0.1667, 0.3417], ["H", 0.8333, 0.5, 0.3417], ["H", 0.0, 0.8333, 0.3417], ["H", 0.0, 0.3333, 0.3417], ["Si", 0.9995, 0.4986, 0.9999], ["Si", 0.1641, 0.832, 0.9994], ["Si", 0.9997, 0.9994, 0.0014], ["Si", 0.1657, 0.3344, 0.0002], ["Si", 0.3336, 0.6688, 0.9998], ["Si", 0.3341, 0.1695, 0.0001], ["Si", 0.5001, 0.5002, 0.9996], ["Si", 0.6655, 0.8333, 0.0006], ["Si", 0.4994, 0.9983, 0.9997], ["Si", 0.6644, 0.3332, 0.0003], ["Si", 0.8345, 0.6684, 0.9995], ["Si", 0.8324, 0.167, 0.0008], ["C", 0.1657, 0.6665, 0.0135], ["C", 0.3333, 0.0008, 0.0125], ["C", 0.1666, 0.1673, 0.0135], ["C", 0.3328, 0.5004, 0.0131], ["C", 0.5001, 0.8341, 0.0141], ["C", 0.4998, 0.3337, 0.014], ["C", 0.6665, 0.6671, 0.0133], ["C", 0.8333, 0.0005, 0.0137], ["C", 0.6657, 0.1667, 0.0134], ["C", 0.8321, 0.4996, 0.0131], ["C", 0.9998, 0.8342, 0.0142], ["C", 0.9993, 0.3321, 0.014], ["Si", 0.1664, 0.6666, 0.0547], ["Si", 0.3334, 1.0, 0.0546], ["Si", 0.1668, 0.1667, 0.0551], ["Si", 0.3331, 0.5001, 0.0547], ["Si", 0.4997, 0.8333, 0.0551], ["Si", 0.5001, 0.3334, 0.0551], ["Si", 0.6665, 0.6666, 0.0548], ["Si", 0.8333, 0.9999, 0.0552], ["Si", 0.6664, 0.1667, 0.055], ["Si", 0.833, 0.5, 0.0547], ["Si", 0.9999, 0.8332, 0.0551], ["Si", 0.0, 0.3332, 0.0552], ["C", 0.1667, 0.5, 0.0687], ["C", 0.3333, 0.8333, 0.0687], ["C", 0.1667, 1.0, 0.0687], ["C", 0.3333, 0.3333, 0.0687], ["C", 0.5, 0.6667, 0.0687], ["C", 0.5, 0.1667, 0.0687], ["C", 0.6667, 0.5, 0.0687], ["C", 0.8333, 0.8333, 0.0687], ["C", 0.6667, 1.0, 0.0687], ["C", 0.8333, 0.3333, 0.0687], ["C", 0.0, 0.6667, 0.0687], ["C", 0.0, 0.1667, 0.0687], ["Si", 0.1667, 0.5, 0.1101], ["Si", 0.3333, 0.8333, 0.1101], ["Si", 0.1667, 1.0, 0.1101], ["Si", 0.3333, 0.3333, 0.1101], ["Si", 0.5, 0.6667, 0.1101], ["Si", 0.5, 0.1667, 0.1101], ["Si", 0.6667, 0.5, 0.1101], ["Si", 0.8333, 0.8333, 0.1101], ["Si", 0.6667, 1.0, 0.1101], ["Si", 0.8333, 0.3333, 0.1101], ["Si", 0.0, 0.6667, 0.1101], ["Si", 0.0, 0.1667, 0.1101], ["C", 0.1667, 0.6667, 0.1239], ["C", 0.3333, 0.0, 0.1239], ["C", 0.1667, 0.1667, 0.1239], ["C", 0.3333, 0.5, 0.1239], ["C", 0.5, 0.8333, 0.1239], ["C", 0.5, 0.3333, 0.1239], ["C", 0.6667, 0.6667, 0.1239], ["C", 0.8333, 0.0, 0.1239], ["C", 0.6667, 0.1667, 0.1239], ["C", 0.8333, 0.5, 0.1239], ["C", 0.0, 0.8333, 0.1239], ["C", 0.0, 0.3333, 0.1239], ["Si", 0.1667, 0.6667, 0.1651], ["Si", 0.3333, 0.0, 0.1651], ["Si", 0.1667, 0.1667, 0.1651], ["Si", 0.3333, 0.5, 0.1651], ["Si", 0.5, 0.8333, 0.1651], ["Si", 0.5, 0.3333, 0.1651], ["Si", 0.6667, 0.6667, 0.1651], ["Si", 0.8333, 0.0, 0.1651], ["Si", 0.6667, 0.1667, 0.1651], ["Si", 0.8333, 0.5, 0.1651], ["Si", 0.0, 0.8333, 0.1651], ["Si", 0.0, 0.3333, 0.1651], ["C", 1.0, 0.5, 0.1787], ["C", 0.1667, 0.8333, 0.1787], ["C", 0.0, 0.0, 0.1787], ["C", 0.1667, 0.3333, 0.1787], ["C", 0.3333, 0.6667, 0.1787], ["C", 0.3333, 0.1667, 0.1787], ["C", 0.5, 0.5, 0.1787], ["C", 0.6667, 0.8333, 0.1787], ["C", 0.5, 1.0, 0.1787], ["C", 0.6667, 0.3333, 0.1787], ["C", 0.8333, 0.6667, 0.1787], ["C", 0.8333, 0.1667, 0.1787], ["Si", 1.0, 0.5, 0.2201], ["Si", 0.1667, 0.8333, 0.2201], ["Si", 0.0, 0.0, 0.2201], ["Si", 0.1667, 0.3333, 0.2201], ["Si", 0.3333, 0.6667, 0.2201], ["Si", 0.3333, 0.1667, 0.2201], ["Si", 0.5, 0.5, 0.2201], ["Si", 0.6667, 0.8333, 0.2201], ["Si", 0.5, 1.0, 0.2201], ["Si", 0.6667, 0.3333, 0.2201], ["Si", 0.8333, 0.6667, 0.2201], ["Si", 0.8333, 0.1667, 0.2201], ["C", 0.1667, 0.6667, 0.2339], ["C", 0.3333, 0.0, 0.2339], ["C", 0.1667, 0.1667, 0.2339], ["C", 0.3333, 0.5, 0.2339], ["C", 0.5, 0.8333, 0.2339], ["C", 0.5, 0.3333, 0.2339], ["C", 0.6667, 0.6667, 0.2339], ["C", 0.8333, 0.0, 0.2339], ["C", 0.6667, 0.1667, 0.2339], ["C", 0.8333, 0.5, 0.2339], ["C", 0.0, 0.8333, 0.2339], ["C", 0.0, 0.3333, 0.2339], ["H", 0.1667, 0.6667, 0.2573], ["H", 0.3333, 0.0, 0.2573], ["H", 0.1667, 0.1667, 0.2573], ["H", 0.3333, 0.5, 0.2573], ["H", 0.5, 0.8333, 0.2573], ["H", 0.5, 0.3333, 0.2573], ["H", 0.6667, 0.6667, 0.2573], ["H", 0.8333, 0.0, 0.2573], ["H", 0.6667, 0.1667, 0.2573], ["H", 0.8333, 0.5, 0.2573], ["H", 0.0, 0.8333, 0.2573], ["H", 0.0, 0.3333, 0.2573], ["O", 0.9689, 0.0705, 0.7562], ["O", 0.6705, 0.8148, 0.8578], ["Sn", 0.4862, 0.3939, 0.782], ["O", 0.6452, 0.3158, 0.9635], ["O", 0.9065, 0.4233, 0.8072], ["Sn", 0.8334, 0.4867, 0.8878], ["O", 0.1542, 0.3234, 0.9636], ["Sn", 0.7956, 0.3227, 0.7048], ["O", 0.7616, 0.8865, 0.8007], ["O", 0.1568, 0.9907, 0.9174], ["O", 0.6449, 0.3632, 0.7952], ["O", 0.0759, 0.8025, 0.6884], ["O", 0.0098, 0.5083, 0.8635], ["O", 0.6457, 0.3345, 0.6352], ["Sn", 0.6906, 0.0192, 0.6628], ["O", 0.1581, 0.8349, 0.9642], ["O", 0.5048, 0.0186, 0.6368], ["O", 0.3291, 0.1848, 0.7672], ["O", 0.6686, 0.8551, 0.6365], ["O", 0.3168, 0.3461, 0.8108], ["Sn", 0.2043, 0.6596, 0.8813], ["O", 0.8341, 0.3275, 0.9152], ["Sn", 0.5097, 0.3625, 0.9356], ["O", 0.319, 0.1423, 0.8599], ["O", 0.6745, 0.5045, 0.9115], ["O", 0.1671, 0.8172, 0.6345], ["Sn", 0.8416, 0.9998, 0.8369], ["O", 0.5245, 0.6797, 0.9131], ["Sn", 0.9789, 0.3356, 0.839], ["Sn", 0.661, 0.1658, 0.9369], ["O", 0.849, 0.8339, 0.9152], ["Sn", 0.8285, 0.9865, 0.9367], ["O", 0.9975, 0.1731, 0.9196], ["O", 0.4695, 0.8101, 0.8102], ["O", 0.8494, 0.659, 0.6348], ["Sn", 0.8994, 0.8659, 0.7755], ["O", 0.6949, 0.0977, 0.7835], ["O", 0.007, 0.4913, 0.6331], ["O", 0.8167, 0.1513, 0.855], ["O", 0.5013, 0.5159, 0.8617], ["O", 0.3349, 0.1894, 0.9637], ["Sn", 0.763, 0.5259, 0.8244], ["Sn", 0.1714, 0.1696, 0.9368], ["O", 0.9164, 0.7203, 0.8069], ["O", 0.5094, 0.9966, 0.9633], ["O", 0.9962, 0.2071, 0.8089], ["Sn", 0.0458, 0.6475, 0.6613], ["O", 0.5114, 0.5066, 0.6356], ["Sn", 0.3227, 0.0156, 0.8915], ["Sn", 0.9334, 0.8229, 0.7089], ["O", 0.5026, 0.4955, 0.9643], ["O", 0.6377, 0.9019, 0.6986], ["Sn", 0.1462, 0.2088, 0.7826], ["O", 0.002, 0.0002, 0.6344], ["Sn", 0.7833, 0.3008, 0.7733], ["Sn", 0.6804, 0.5261, 0.66], ["O", 0.1853, 0.8373, 0.8671], ["Sn", 0.2545, 0.5005, 0.6639], ["O", 0.1268, 0.3131, 0.8635], ["Sn", 0.1458, 0.1303, 0.6619], ["Sn", 0.6741, 0.6774, 0.8886], ["Sn", 0.3135, 0.3283, 0.8607], ["O", 0.1972, 0.5274, 0.9128], ["Sn", 0.478, 0.806, 0.9352], ["O", 0.6922, 0.3379, 0.7391], ["O", 0.5022, 0.1761, 0.9145], ["O", 0.8259, 0.1623, 0.9639], ["O", 0.3316, 0.3092, 0.9105], ["O", 0.3145, 0.6182, 0.8525], ["O", 0.9913, 0.9654, 0.8544], ["O", 0.2402, 0.8797, 0.8081], ["O", 0.7816, 0.7685, 0.7402], ["O", 0.6009, 0.5772, 0.8076], ["Sn", 0.0326, 0.3813, 0.9338], ["O", 0.8422, 0.677, 0.9643], ["O", 0.1793, 0.3259, 0.6348], ["O", 0.8733, 0.195, 0.6899], ["O", 0.998, 0.0272, 0.6962], ["O", 0.5098, 0.7345, 0.7519], ["O", 0.0064, 0.6447, 0.9103], ["O", 0.1808, 0.3028, 0.6884], ["O", 0.202, 0.3158, 0.7431], ["O", 0.7122, 0.3716, 0.8547], ["O", 0.3346, 0.6578, 0.635], ["O", 0.301, 0.138, 0.6905], ["O", 0.8217, 0.6511, 0.8641], ["O", 0.7327, 0.6919, 0.6883], ["Sn", 0.2498, 0.9652, 0.7696], ["Sn", 0.0875, 0.8779, 0.8327], ["O", 0.5082, 0.4733, 0.7425], ["O", 0.6189, 0.1486, 0.6855], ["O", 0.1406, 0.5629, 0.6861], ["O", 0.6627, 0.9953, 0.9176], ["O", 0.3221, 0.1614, 0.6343], ["Sn", 0.5392, 0.9054, 0.7728], ["Sn", 0.3698, 0.3439, 0.7122], ["Sn", 0.5011, 0.6735, 0.832], ["O", 0.8262, 0.1642, 0.6344], ["O", 0.5386, 0.3644, 0.6858], ["O", 0.0907, 0.0076, 0.7979], ["O", 0.9938, 0.4852, 0.9648], ["O", 0.4056, 0.9513, 0.7516], ["O", 0.3554, 0.8477, 0.9064], ["Sn", 0.0055, 0.1988, 0.7211], ["O", 0.0564, 0.8609, 0.7487], ["O", 0.3401, 0.6784, 0.9646], ["O", 0.8435, 0.5011, 0.682], ["Sn", 0.9999, 0.7892, 0.9357], ["Sn", 0.4779, 0.1739, 0.6622], ["Sn", 0.5884, 0.7125, 0.7151], ["O", 0.4177, 0.545, 0.6937], ["O", 0.9993, 0.0037, 0.964], ["O", 0.9294, 0.323, 0.7405], ["O", 0.6672, 0.8473, 0.9645]]}, "definitions": "The barrier for holes is the channel's valence edge less the insulator's, and that for electrons is the insulator's conduction edge less the channel's. By our own rule, the glass's valence edge passes over one filled level for every 20 anions, which in oxides usually puts it 0.2 to 0.7 eV under the highest, and with nitrogen can put it further. Its conduction edge passes over up to as many empty levels that are spread over fewer than ten atoms.", "run_times": ["r²SCAN and HSE06 on the channel's crystal (8 atoms): 8 s on 16 vCPUs (Intel Xeon).", "melt, quench and vibrations of the glass with PET-MAD, 6 runs (111 atoms): 838 to 2,584 s each on 4 vCPUs (AMD EPYC, Intel Xeon).", "r²SCAN relaxation of the glass in the DFT code, 6 runs (111 atoms): 96 to 337 s each on 16 vCPUs (AMD EPYC).", "levels of the glass in the DFT code, once with HSE06 and twice with dielectric-dependent PBE0, 6 runs (111 atoms): 281 to 1,157 s each on 16 vCPUs (AMD EPYC, Intel Xeon).", "melt and quench of the insulator on the channel with PET-MAD, 10 runs (282 atoms): 877 to 2,039 s each on 16 vCPUs (AMD EPYC, Intel Xeon).", "r²SCAN relaxation of the stack in the DFT code, 10 runs (378 atoms): 220 to 1,164 s each on 16 vCPUs (AMD EPYC, Intel Xeon)."]}